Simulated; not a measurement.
{"formula": "Tb6OsI10", "space_group": "P-1", "property": "orbital make-up of the electronic states", "method": {"name": "r²SCAN+rVV10, with Löwdin's projections of the states", "program": "our DFT code", "known_error": "In our tests on 61 crystals, our DFT code and VASP agreed within 0.05 eV on a centre and 1 point on a share nine times in ten, but another choice of orbitals often changes a share by 10 to 60% of itself, and typically moves a centre by 0.1 eV, or by 0.3 for an early metal's d and 0.7 for a metal's p."}, "notes": ["Our DFT code projects the states on free atoms' orbitals, made orthogonal by Löwdin's method, and our own script averages over energy, so counts and shares are approximate.", "A shell's centre is the mean energy of the middle 80% of its filled states, over all its element's atoms, and its marks are the means around their 10% and 90% points. Its count includes its share of the bonds, so a formally empty shell has one too.", "Energies are from the valence-band top, and states are counted down to −12 eV, or −17 for Tb 5d and I 5p. A shell may have gaps between its marks, so its centre is a mean and needn't be a level. Weight in a distant band can pull a mark far out, and the centre too.", "The shares of the highest filled and the lowest empty state are means over any states that are degenerate with them. Those within 0.3 eV can differ, since a flatter band nearby can outweigh that state.", "The rest of the states lies in shells that aren't named, such as most elements' outer s, or in no orbital, as between the atoms. Most metals' empty p shells aren't projected on, so their neighbours' counts and shares take in part of that weight.", "The d shell of Tb is wide enough to take in part of the neighbours' states, so its weight in the filled states can be too high.", "These states are calculated without spin–orbit coupling, which would split I 5p and Os 5d.", "The remaining notes are on the crystal's structure and ground state.", "Tb is calculated as trivalent, with its 4f electrons held in the core, so their moment and levels are left out. Its PAW file is pslibrary's, regenerated with an added f projector that was set by agreement with VASP.", "The ground state leaves out spin–orbit coupling, which may narrow or close its gap.", "r²SCAN+rVV10 can choose the wrong magnetic order, or give one to a crystal that really has none."], "caution": "The crystal's structure or ground state is in some doubt; see the notes after the results.", "values": {"filled_shells": {"Tb 5d": {"electrons_per_atom": 2.1, "centre_eV": null, "lower_mark_eV": null, "upper_mark_eV": -0.3}, "Os 5d": {"electrons_per_atom": 7.0, "centre_eV": -2.26, "lower_mark_eV": -2.9, "upper_mark_eV": -1.9}, "I 5p": {"electrons_per_atom": 5.3, "centre_eV": -4.12, "lower_mark_eV": -5.4, "upper_mark_eV": -3.0}}, "shares_within_0.3_eV_of_the_valence_band_top_percent": {"Tb 5d": 72, "I 5p": 9, "the rest": 19}, "shares_within_0.3_eV_of_the_conduction_band_bottom_percent": {"Tb 5d": 72, "I 5p": 8, "the rest": 19}, "shares_of_the_highest_filled_state_percent": {"Tb 5d": 72, "I 5p": 9, "the rest": 19}, "shares_of_the_lowest_empty_state_percent": {"Tb 5d": 73, "I 5p": 6, "the rest": 20}, "other_spins_edge_below_the_valence_band_top_eV": 0.18, "other_spins_edge_above_the_conduction_band_bottom_eV": 0.72, "top_and_bottom_have_opposite_spins": false}, "structure": {"cell": {"a": 7.635, "b": 9.559, "c": 9.576, "alpha": 107.63, "beta": 97.19, "gamma": 105.31}, "sites": [["Tb", "2i", 0.0292, 0.7147, 0.9153], ["Tb", "2i", 0.1136, 0.039, 0.7586], ["Tb", "2i", 0.3625, 0.1312, 0.1721], ["Os", "1a", 0, 0, 0], ["I", "2i", 0.0885, 0.3709, 0.8149], ["I", "2i", 0.2028, 0.7302, 0.6403], ["I", "2i", 0.2695, 0.09, 0.4654], ["I", "2i", 0.3633, 0.4623, 0.2771], ["I", "2i", 0.4525, 0.8112, 0.094]], "relaxed_in": "r²SCAN+rVV10", "starting_structure": "a calculated one from the Materials Project"}, "ground_state": {"method": "r²SCAN+rVV10", "program": "our DFT code", "energy_above_hull_meV_per_atom": 0, "magnetic_order_without_4f_moments": "ferromagnetic", "kind_of_order_is_decided_in_this_method": false}, "notes_on_the_results": {"notes": ["Part of Tb 5d lies far down, among the s bands, which pull its lower mark down to −8.5 eV, and can pull its centre too, which comes out at −3.16 eV, so neither is given as a value.", "The remaining notes are on the crystal's structure and ground state.", "The magnetic order is undecided, since no order with opposed spins was tried.", "A further run in VASP shows that spin–orbit coupling may open, close or invert a gap in the ground state.", "In r²SCAN+rVV10, a gap as narrow as this crystal's is often half the real one, or less."]}, "run_times": {"this_property": ["Our DFT code, r²SCAN+rVV10 single point with density of states (17 atoms, 80 k-points, 392-point k-mesh for the density of states, spin-polarised): 6.1 min on 16 vCPUs (AMD EPYC)."]}}